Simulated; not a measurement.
{"formula": "Y4PtAu3", "space_group": "Pmm2", "property": "Mössbauer parameters", "of": {"nucleus": "197Au"}, "method": {"name": "r²SCAN", "program": "dft", "known_error": "Those of linear gold(I) were 11 to 38% too small, and those of square-planar gold(III) up to 1.9 mm/s off, most of all where the measured one is near zero."}, "notes": ["Spin–orbit coupling is left out, which can move the gradients at and beside Pt and Au. In our tests it moved some heavy elements' by next to nothing, and Bi's in Bi₂Se₃ by over half.", "Where the asymmetry is near 1, the signs and Vzz's axis say little.", "The line was fitted to shifts from −1.47 to +2.45 mm/s, so one outside that range may be further off."], "values": {"sites": {"Au1": {"isomer_shift_mm_per_s": null, "quadrupole_splitting_mm_per_s": -1.98, "Vzz_1e21_V_per_m2": -16.4, "asymmetry": 0.94, "Vzz_axis": "along b"}, "Au2": {"isomer_shift_mm_per_s": null, "quadrupole_splitting_mm_per_s": 2.18, "Vzz_1e21_V_per_m2": 20.5, "asymmetry": 0.11, "Vzz_axis": "along a"}, "Au3": {"isomer_shift_mm_per_s": null, "quadrupole_splitting_mm_per_s": 2.17, "Vzz_1e21_V_per_m2": 20.1, "asymmetry": 0.34, "Vzz_axis": "along a"}}}, "structure": {"cell": {"a": 3.757, "b": 4.612, "c": 10.795}, "sites": [["Y", "1a", 0, 0, 0], ["Y", "1b", 0, 0.5, 0.2855], ["Y", "1c", 0.5, 0, 0.5159], ["Y", "1d", 0.5, 0.5, 0.7824], ["Pt", "1a", 0, 0, 0.7331], ["Au", "1b", 0, 0.5, 0.5594], ["Au", "1c", 0.5, 0, 0.2342], ["Au", "1d", 0.5, 0.5, 0.0586]], "relaxed_in": "r²SCAN", "starting_structure": "a calculated one from the Alexandria database"}, "ground_state": {"method": "r²SCAN", "program": "dft", "energy_above_hull_meV_per_atom": 1, "magnetic_order": "none"}, "notes_on_the_results": {"notes": ["The parameters are for atoms at rest. Velocities are for the γ ray of 77.3 keV. The splitting has the sign of eQVzz, for the ground level's tabulated quadrupole moment Q of +547 mb (Stone, IAEA, INDC(NDS)-0833, 2021). A site's number counts its element's sites in the structure's order.", "At Au1 the isomer shift comes out as +6.95 mm/s.", "At Au2 the isomer shift comes out as +6.52 mm/s.", "At Au3 the isomer shift comes out as +6.69 mm/s.", "By Löwdin's projections in the DFT code, Au1's d orbitals hold 9.57 electrons, and dxy + dx²−y² − (dxz + dyz)/2 − dz² is +0.01, with z along the axis of Vzz; Au2's d orbitals hold 9.58 electrons, and dxy + dx²−y² − (dxz + dyz)/2 − dz² is −0.02, with z along the axis of Vzz; Au3's d orbitals hold 9.58 electrons, and dxy + dx²−y² − (dxz + dyz)/2 − dz² is −0.02, with z along the axis of Vzz. These counts move charge from anions to cations, so they compare only between sites with like neighbours, and to about 0.03 electron. A positive imbalance makes Vzz more positive, but uneven p orbitals, which aren't counted, often outweigh it.", "The isomer shift is against a source in Pt, from the density at the nucleus by a straight line that is fitted to the measured shifts of 12 sites. It misses those by nearly a fifth of their range, so the shift isn't given as a value."]}, "run_times": {"this_property": ["r²SCAN single point with electric field gradients (8 atoms, 2,080 k-points): 4.7 min on 4 vCPUs (Intel Xeon).", "r²SCAN single point with electric field gradients on a coarser k-mesh as a check (8 atoms, 960 k-points): 2.6 min on 4 vCPUs (Intel Xeon).", "r²SCAN single point (8 atoms, 480 k-points): 47 s on 4 vCPUs (AMD EPYC).", "Together these used 33 vCPU-minutes."]}}